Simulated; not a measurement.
{"formula": "CaCuScSeS2", "space_group": "Cmcm", "property": "spin–orbit splittings at the band edges", "method": {"name": "r²SCAN with spin–orbit coupling", "program": "dft", "known_error": "In our tests on 11 semiconductors with no atom heavier than tellurium, r²SCAN's split-off energies were typically 5% under the measured ones (in Carrier and Wei, arXiv:cond-mat/0403409), while its gaps are usually too narrow, and its spin splittings have had only one test against measurement (Sakano et al., arXiv:1205.3005)."}, "notes": ["The bands, and so the gap, were made self-consistent with spin–orbit coupling, with no atom moved.", "The crystal has an inversion, which with time reversal keeps every level twofold, so no band's spins are split.", "Coordinates of k are in the reciprocal axes of the conventional cell.", "The remaining notes are on the crystal's structure and ground state.", "r²SCAN puts Cu's and Ag's filled d levels too high, so such a compound's gap is typically 0.6 to 1.1 eV too narrow, and can close."], "structure": {"cell": {"a": 3.777, "b": 12.76, "c": 10.043}, "sites": [["Ca", "4c", 0, 0.2313, 0.25], ["Cu", "4c", 0, 0.5256, 0.25], ["Sc", "4a", 0, 0, 0], ["Se", "4c", 0, 0.9073, 0.25], ["S", "8f", 0, 0.3691, 0.5677]], "relaxed_in": "r²SCAN", "starting_structure": "a calculated one from the Open Quantum Materials Database"}, "values": {"r²SCAN_gap_without_the_coupling_eV": 1.03, "r²SCAN_gap_with_the_coupling_eV": 1.0, "valence_top_at": "Γ", "conduction_bottom_at": "zone-boundary point k = (0, 1, 0)", "valence_spin_splitting_meV": 0, "valence_spin_splitting_coefficient_α_eV_Å": 0, "conduction_spin_splitting_meV": 0, "conduction_spin_splitting_coefficient_α_eV_Å": 0}, "ground_state": {"method": "r²SCAN", "program": "dft", "energy_above_hull_meV_per_atom": 33, "magnetic_order": "none"}, "notes_on_the_results": {"notes": ["Without the coupling, neither edge is a threefold level that lies clear of the other bands, so no split-off energy is given."]}, "run_times": {"this_property": ["r²SCAN+SOC single point with band energies (12 atoms, 48 k-points, with a search for the band edges over many further k-points): 13 s on 16 vCPUs (AMD EPYC)."]}}